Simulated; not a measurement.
{"conductor": "Cu (fcc)", "space_group": "Fm-3m (225)", "shape": "a free-standing (111) film", "atoms_in_the_bare_cut's_repeat": "Cu3", "cover_on_the_upper_face": "F", "nominal_thickness_nm_at_r²SCAN's_lattice": 0.62, "series": ["The (111) films of Cu (fcc), with F on the upper face", "Covers on the 0.62 nm (111) film of Cu (fcc)"], "about": "The ballistic conductance counts the channels that are open along the current, with the atoms at rest. It's the most that this perfect periodic structure could pass, with ideal contacts, and isn't a resistivity: a real line conducts far less once it's longer than a mean free path, and roughness can scatter its surface's states most.", "method": "Plane-wave PAW DFT in VASP, in r²SCAN, PBEsol and RPBE, at 450 eV, with the datasets F and Cu, about 13 Å of vacuum and no dipole correction. The structure is r²SCAN's, and in PBEsol and RPBE it's scaled evenly to that method's own bulk volume, without being relaxed again. The self-consistent run, which gives the work function, has a Gaussian smearing of 0.06 eV, and k-points that span 96 Å or more. In its fixed potential we took the bands and their slopes at 1998 k-points in r²SCAN, on a mesh that is 4 times as fine near the Fermi level. Our own script then continued each level linearly across its cell of that mesh, found the chemical potential at 300 K, and averaged the number of open channels over the electrons' energies. The bulk's values are calculated likewise, along the same direction. The nominal thickness is that of a layer that holds the conductor's atoms at the bulk's mean volume for an atom. The adsorption energy is over the bare film and half of a molecule of F2, at 0 K and with no zero-point energy, so a negative one binds. 1 fΩ m² is 10⁻¹⁵ Ω m², and one quantum is 77.5 µS.", "structure_found_by": "It's a flat cut through the crystal. It keeps r²SCAN's bulk lattice along its plane, in the shortest repeat. PBEsol relaxed all its atoms, both as cut and from a shaken start with no symmetry. The shaken one ended no lower, to within 4 meV, so r²SCAN then relaxed the other. Longer repeats and other packings weren't searched, so it needn't be the lowest form, and a real film might reconstruct or break up. One F atom in each 2 of those repeats was then set on the upper face at 6 places in turn, and the whole film was shaken and relaxed in PBEsol. Those ended up to 0.04 eV apart, and r²SCAN relaxed the lowest, in any symmetry that it nearly had and that cost it no energy. It did the same for the next that was over 0.02 eV higher, and this is the lower of the two. Other coverages, other orders and starts beneath the face weren't tried. The cover has one atom in every 2 repeats of the bare film, or 9.0 per nm². It's perfectly ordered, so it changes the bands but scatters nothing. Its atoms lie 2.5 Å apart, in rows that are 4.4 Å apart and run at 60° to [10-1] and 30° to [1-21]. r²SCAN's relaxation has 0.1 eV of smearing, and k-points that span 40 Å or more. With those it also tried a start with parallel moments and one with mixed signs. No moment of 0.1 μB stayed that lowers the cell by 3 meV, so the final runs start with no spin.", "tests": "Our sums gave free electrons' exact conductance within 1% in one, two and three dimensions, but they can miscount at a node or a small gap, usually upwards, unless the mesh there is very fine. Several metals' bulk conductances are within about 1% of those that a second code, our DFT code, gave by another method, and CoSi's and CuAl2's within 3%. A finer mesh moved most tested bulks' by at most about 1%. In seven films, of Cu, Ru, Mo, NiAl, MoP, CoSi and NbAs, a cutoff of 600 eV, 5 Å more vacuum, denser k-points or a finer mesh for the bands moved r²SCAN's conductance by at most 1.1%, its excess energy by 0.4% and its work function by 0.03 eV (0.7%). ", "lab_check": "The conductance hasn't been checked against measurements. The work functions missed our check, on 24 clean faces of ten elements, in films of 1.5 nm or more, against Derry, Kern and Worth's recommended values (as arXiv:1902.07811 quotes them). On average r²SCAN's were 0.28 eV (5.9%) off, PBEsol's 0.20 eV (4.2%) and RPBE's 0.41 eV (8.7%), mostly too low, where our mark was 5%. Their changes between faces were 38 to 43% off, against a mark of 35%, though about 89% had the right sign.", "results": {"r²SCAN": {"ballistic_conductance_along": {"[10-1]": {"in_quanta_of_2e2_over_h_per_nm_of_width": 6.25, "per_area_of_the_cross_section_per_fOhm_m2": 0.782, "the_bulk's_per_fOhm_m2": 1.17, "over_the_bulk's": 0.666, "over_the_bare_film's": 0.598, "quanta_with_the_chemical_potential_shifted_by_eV": {"-0.2": 6.06, "-0.1": 6.19, "+0.1": 6.12, "+0.2": 6.07}, "conductivity_over_the_bulk's_if_all_states_had_one_lifetime": 0.457}, "[1-21]": {"in_quanta_of_2e2_over_h_per_nm_of_width": 7.71, "per_area_of_the_cross_section_per_fOhm_m2": 0.965, "the_bulk's_per_fOhm_m2": 1.13, "over_the_bulk's": 0.855, "over_the_bare_film's": 0.804, "quanta_with_the_chemical_potential_shifted_by_eV": {"-0.2": 7.61, "-0.1": 7.72, "+0.1": 7.37, "+0.2": 7.18}, "conductivity_over_the_bulk's_if_all_states_had_one_lifetime": 0.65}}, "density_of_states_at_the_chemical_potential_per_eV_and_atom_of_the_conductor": 0.288, "the_bulk's_density_of_states": 0.282, "mean_of_the_two_faces'_work_functions_eV": 5.77, "adsorption_energy_eV_per_atom": -2.95}, "PBEsol": {"lengths_scaled_by": 0.9966, "ballistic_conductance_along": {"[10-1]": {"in_quanta_of_2e2_over_h_per_nm_of_width": 6.27, "per_area_of_the_cross_section_per_fOhm_m2": 0.787, "the_bulk's_per_fOhm_m2": 1.18, "over_the_bulk's": 0.665, "over_the_bare_film's": 0.595, "quanta_with_the_chemical_potential_shifted_by_eV": {"-0.2": 6.01, "-0.1": 6.18, "+0.1": 6.17, "+0.2": 5.99}, "conductivity_over_the_bulk's_if_all_states_had_one_lifetime": 0.448}, "[1-21]": {"in_quanta_of_2e2_over_h_per_nm_of_width": 7.76, "per_area_of_the_cross_section_per_fOhm_m2": 0.974, "the_bulk's_per_fOhm_m2": 1.14, "over_the_bulk's": 0.856, "over_the_bare_film's": 0.802, "quanta_with_the_chemical_potential_shifted_by_eV": {"-0.2": 7.61, "-0.1": 7.74, "+0.1": 7.46, "+0.2": 7.13}, "conductivity_over_the_bulk's_if_all_states_had_one_lifetime": 0.645}}, "density_of_states_at_the_chemical_potential_per_eV_and_atom_of_the_conductor": 0.306, "the_bulk's_density_of_states": 0.295, "mean_of_the_two_faces'_work_functions_eV": 5.75, "adsorption_energy_eV_per_atom": -2.68}, "RPBE": {"lengths_scaled_by": 1.0272, "ballistic_conductance_along": {"[10-1]": {"in_quanta_of_2e2_over_h_per_nm_of_width": 6.09, "per_area_of_the_cross_section_per_fOhm_m2": 0.742, "the_bulk's_per_fOhm_m2": 1.12, "over_the_bulk's": 0.663, "over_the_bare_film's": 0.609, "quanta_with_the_chemical_potential_shifted_by_eV": {"-0.2": 5.91, "-0.1": 6.04, "+0.1": 5.9, "+0.2": 6.13}, "conductivity_over_the_bulk's_if_all_states_had_one_lifetime": 0.463}, "[1-21]": {"in_quanta_of_2e2_over_h_per_nm_of_width": 7.48, "per_area_of_the_cross_section_per_fOhm_m2": 0.911, "the_bulk's_per_fOhm_m2": 1.07, "over_the_bulk's": 0.849, "over_the_bare_film's": 0.81, "quanta_with_the_chemical_potential_shifted_by_eV": {"-0.2": 7.36, "-0.1": 7.5, "+0.1": 7.05, "+0.2": 7.37}, "conductivity_over_the_bulk's_if_all_states_had_one_lifetime": 0.648}}, "density_of_states_at_the_chemical_potential_per_eV_and_atom_of_the_conductor": 0.314, "the_bulk's_density_of_states": 0.309, "mean_of_the_two_faces'_work_functions_eV": 5.57, "adsorption_energy_eV_per_atom": -2.44}}, "agreement_on_the_conductance_per_area": {"[10-1]": {"range_across_methods_as_percent_of_their_mean": 6, "it_is": "below the bulk's in every method"}, "[1-21]": {"range_across_methods_as_percent_of_their_mean": 7, "it_is": "below the bulk's in every method"}}, "inside_the_film": {"about": "In r²SCAN. The shares of the conductance along [10-1] weigh each state by its projections on the atoms' spheres, which favour d orbitals.", "layers": 3, "spacings_of_the_top_layers_in_the_bulk_and_here_A": [[2.064, 2.041], [2.064, 2.051]], "the_cover": {"atoms_per_nm2": 9.0, "height_over_the_conductor's_highest_atom_A": 1.32, "bonds_within_1.25_times_its_shortest_A": {"Cu": [1.96, 2.06, 2.06]}, "percent_of_the_conductance": 4.1}, "percent_of_the_conductance_by_layer_from_the_top": [["Cu2", 30.2], ["Cu2", 32.2], ["Cu2", 33.5]]}, "structure_in_r²SCAN": {"repeat_A": [[3.7926, 2.1896, 0.0], [-1.2642, 2.1896, 0.0]], "currents'_directions": {"[10-1]": [1.0, 0.0, 0.0], "[1-21]": [0.0, -1.0, 0.0]}, "atoms_A": [["Cu", 2.511, 1.453, 7.438], ["Cu", 1.261, 0.732, 9.516], ["Cu", 0.016, 0.013, 11.473], ["Cu", 3.779, 3.645, 7.437], ["Cu", 2.516, 2.916, 9.46], ["Cu", 1.205, 2.159, 11.586], ["F", 2.655, 1.536, 12.907]]}, "run_times": ["r²SCAN relaxation of a bulk crystal, in VASP (1 atoms): 18 s on 16 vCPUs (AMD EPYC).", "r²SCAN bands of a bulk crystal, in VASP (1 atoms): 175 s on 16 vCPUs (AMD EPYC).", "PBEsol relaxation of a bulk crystal, in VASP, 2 runs (1 atoms): 5 to 10 s each on 16 vCPUs (AMD EPYC).", "PBEsol bands of a bulk crystal, in VASP (1 atoms): 83 s on 16 vCPUs (AMD EPYC).", "RPBE relaxation of a bulk crystal, in VASP, 2 runs (1 atoms): 6 to 14 s each on 16 vCPUs (AMD EPYC).", "RPBE bands of a bulk crystal, in VASP (1 atoms): 78 s on 16 vCPUs (AMD EPYC).", "PBEsol relaxation of a film, in VASP, 10 runs (3 to 7 atoms): 18 to 981 s each on 16 vCPUs (AMD EPYC, Intel Xeon).", "r²SCAN relaxation of a film, in VASP, 3 runs (3 to 7 atoms): 55 to 354 s each on 16 vCPUs (AMD EPYC, Intel Xeon).", "r²SCAN single point of a film, in VASP, 7 runs (3 to 7 atoms): 50 to 308 s each on 16 vCPUs (AMD EPYC, Intel Xeon).", "r²SCAN bands of a film, in VASP, 2 runs (3 to 7 atoms): 885 to 3,925 s each on 16 vCPUs (AMD EPYC).", "r²SCAN single point of a bulk crystal, in VASP (1 atoms): 161 s on 16 vCPUs (AMD EPYC).", "PBEsol bands of a film, in VASP, 2 runs (3 to 7 atoms): 287 to 1,601 s each on 16 vCPUs (AMD EPYC).", "PBEsol single point of a bulk crystal, in VASP (1 atoms): 61 s on 16 vCPUs (AMD EPYC).", "RPBE bands of a film, in VASP, 2 runs (3 to 7 atoms): 272 to 1,358 s each on 16 vCPUs (AMD EPYC).", "RPBE single point of a bulk crystal, in VASP (1 atoms): 91 s on 16 vCPUs (AMD EPYC).", "r²SCAN relaxation of a molecule, in VASP, 2 runs (2 atoms): 22 to 31 s each on 16 vCPUs (AMD EPYC).", "r²SCAN single point of a molecule, in VASP (2 atoms): 42 s on 16 vCPUs (AMD EPYC).", "PBEsol single point of a film, in VASP (3 atoms): 69 s on 16 vCPUs (AMD EPYC).", "PBEsol relaxation of a molecule, in VASP, 2 runs (2 atoms): 6 to 47 s each on 16 vCPUs (AMD EPYC).", "PBEsol single point of a molecule, in VASP (2 atoms): 12 s on 16 vCPUs (AMD EPYC).", "RPBE single point of a film, in VASP (3 atoms): 85 s on 16 vCPUs (AMD EPYC).", "RPBE relaxation of a molecule, in VASP, 2 runs (2 atoms): 8 to 17 s each on 16 vCPUs (AMD EPYC).", "RPBE single point of a molecule, in VASP (2 atoms): 12 s on 16 vCPUs (AMD EPYC)."]}